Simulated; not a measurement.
{"formula": "RbAuSiH6", "space_group": "P1", "property": "spin–orbit splittings at the band edges", "method": {"name": "r²SCAN with spin–orbit coupling", "program": "dft", "known_error": "In our tests on 11 semiconductors with no atom heavier than tellurium, r²SCAN's split-off energies were typically 5% under the measured ones (in Carrier and Wei, arXiv:cond-mat/0403409), while its gaps are usually too narrow, and its spin splittings have had only one test against measurement (Sakano et al., arXiv:1205.3005)."}, "notes": ["The bands, and so the gap, were made self-consistent with spin–orbit coupling, with no atom moved.", "Coordinates of k are in the reciprocal axes of the conventional cell.", "The remaining notes are on the crystal's structure and ground state.", "The gap in r²SCAN is typically 20 to 30% too narrow, by our tests.", "With spin–orbit coupling a gap in r²SCAN is usually too narrow, so it needn't be nearer the real one than the gap without."], "values": {"r²SCAN_gap_without_the_coupling_eV": 4.33, "r²SCAN_gap_with_the_coupling_eV": 4.14, "valence_top_at": "near k = (−0.48, 0.5, 0.06)", "conduction_bottom_at": "near k = (0.42, 0.05, 0.16)", "valence_spin_splitting_meV": 3, "valence_spin_splitting_coefficient_α_eV_Å": 0.07, "conduction_spin_splitting_meV": 100}, "structure": {"cell": {"a": 4.567, "b": 4.848, "c": 6.838, "alpha": 76.48, "beta": 73.83, "gamma": 85.25}, "sites": [["Rb", "1a", 0, 0, 0], ["Au", "1a", 0.3476, 0.3443, 0.2581], ["Si", "1a", 0.7303, 0.623, 0.6208], ["H", "1a", 0.0133, 0.5903, 0.6909], ["H", "1a", 0.125, 0.1191, 0.4466], ["H", "1a", 0.5705, 0.5656, 0.064], ["H", "1a", 0.5572, 0.3568, 0.7136], ["H", "1a", 0.5466, 0.8624, 0.6959], ["H", "1a", 0.7971, 0.6762, 0.3921]], "relaxed_in": "r²SCAN", "starting_structure": "a calculated one from the Alexandria database"}, "ground_state": {"method": "r²SCAN", "program": "dft", "energy_above_hull_meV_per_atom": 46, "magnetic_order": "none"}, "notes_on_the_results": {"notes": ["Without the coupling, neither edge is a threefold level that lies clear of the other bands, so no split-off energy is given.", "Spins at the valence edge: the band's two branches lie 3.2 meV apart. The edge lies 0.061 Å⁻¹ from the zone-boundary point k = (0.5, 0.5, 0), where time reversal makes them meet, and under 1 meV higher than the band there. Near that point they part by 2αk, with a linear coefficient α of 0.07 eV Å roughly along [3 −2 −1], under 0.05 roughly along [3 2 2], and next to nothing at right angles to both. The edge was found in a direction in which α is under 0.05 eV Å. The spins point towards the point or away from it, in a radial pattern, one way where k lies roughly along [0 2 −3] and the other way where it lies across that. Their component along any one axis makes up at most 83% of their squared length, with each direction of k weighted by its splitting squared. Rashba's pattern makes up 14% of the spins' squared length, with the same weights.", "Spins at the conduction edge: the band's two branches lie 105 meV apart, with their spins roughly along [3 0 −2]. The edge is a valley away from the k-points at which time reversal makes them meet, so it has no linear coefficient. Of such points the band comes nearest to the edge at the zone-boundary point k = (0.5, 0, 0), 91 meV higher, near which its branches part by 2αk, with α of 0.34 eV Å along [2 0 −1], 0.18 roughly along [1 3 1], and next to nothing at right angles to both."]}, "run_times": {"this_property": ["r²SCAN+SOC single point with band energies (9 atoms, 72 k-points, with a search for the band edges over many further k-points): 20 s on 16 vCPUs (Intel Xeon)."]}}